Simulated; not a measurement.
{"formula": "Pb2MnV2O8(OH)", "space_group": "P2_1/m", "property": "dielectric response", "method": {"name": "r²SCAN+U (U = 1.7 eV on Mn and 1 eV on V) finite displacements for the vibrations and the Born charges, by forces and Berry phases, and HSE06 perturbation theory for the electronic permittivity, at 0 K, in its magnetic order", "program": "dft", "known_error": "In our tests of this method on magnetic insulators in which HSE06 gave a value, most of them with a U, the electronic permittivity was typically 5% from the measured one (12 crystals, whose mean errors reached 10%), and the static one typically 7% (15, many measured at room temperature, whose mean errors reached 21%), but no tested crystal was molecular or hydrogen-bonded."}, "notes": ["Perturbation theory here doesn't take r²SCAN with spin, so the electronic permittivity is HSE06's, on the same structure.", "Harmonic stretches of bonds to H lie several per cent above the real ones.", "The indices and the reflectance, at normal incidence, hold well below the gap and above the vibrations, and the polarisability is by Clausius and Mossotti's relation. A single permittivity is a mean over directions, and the single index and the reflectance follow from the mean electronic permittivity. The principal indices are listed lowest first, and the birefringence is their spread.", "Tensors have x along a and y in the plane of a and b, and a Born tensor is that of the atom at its site's listed position, with a row for each direction of the field. An element's sites are numbered in the structure's order.", "The listed frequencies are harmonic, at Γ and transverse, with each degenerate set given once, and a negative one is imaginary. Stability away from Γ wasn't calculated.", "The values leave out spin–orbit coupling.", "The remaining notes are on the crystal's structure and ground state.", "In our tests on oxides, the gap in r²SCAN with a U missed measured ones by 0.5 eV on average, and was about as often too wide as too narrow.", "r²SCAN+U can choose the wrong magnetic order, or give one to a crystal that really has none."], "caution": "Some of these results are doubtful; see the notes after them.", "structure": {"cell": {"a": 7.692, "b": 6.221, "c": 8.684, "beta": 110.64}, "sites": [["Pb", "2e", 0.2791, 0.25, 0.7498], ["Pb", "2e", 0.6646, 0.25, 0.577], ["Mn", "2a", 0, 0, 0], ["V", "2e", 0.0357, 0.25, 0.3356], ["V", "2e", 0.4488, 0.25, 0.1736], ["O", "2e", 0.2123, 0.25, 0.0661], ["O", "2e", 0.263, 0.25, 0.4536], ["O", "2e", 0.5523, 0.25, 0.0321], ["O", "2e", 0.8348, 0.25, 0.9248], ["O", "2e", 0.916, 0.25, 0.4622], ["O", "4f", 0.0187, 0.5178, 0.7872], ["O", "4f", 0.4835, 0.5289, 0.6984], ["H", "2e", 0.7349, 0.25, 0.9731]], "relaxed_in": "r²SCAN+U (U = 1.7 eV on Mn and 1 eV on V)", "starting_structure": "a measured one from the Crystallography Open Database"}, "values": {"static_permittivity": null, "electronic_permittivity": 4.68, "ionic_permittivity": null, "refractive_index": 2.16, "principal_refractive_indices": [2.112, 2.115, 2.261], "birefringence": 0.149, "reflectance_below_the_gap": 0.135, "electronic_polarisability_Å3_per_formula_unit": 25.6, "static_permittivity_tensor": null, "electronic_permittivity_tensor": [[4.48, 0, -0.12], [0, 4.47, 0], [-0.12, 0, 5.09]], "born_charges_e": [{"site": "Pb1", "mean": 3.57, "tensor": [[3.43, 0, -0.17], [0, 3.46, 0], [0.13, 0, 3.81]]}, {"site": "Pb2", "mean": 3.79, "tensor": [[4.02, 0, -0.22], [0, 3.12, 0], [-0.66, 0, 4.23]]}, {"site": "Mn", "mean": 3.59, "tensor": [[3.05, 0.29, -0.4], [-0.94, 3.5, 0.72], [-0.43, 0.47, 4.22]]}, {"site": "V1", "mean": 4.16, "tensor": [[3.71, 0, -0.37], [0, 4.14, 0], [0.53, 0, 4.63]]}, {"site": "V2", "mean": 3.9, "tensor": [[3.45, 0, 0.47], [0, 3.74, 0], [-0.02, 0, 4.51]]}, {"site": "O1", "mean": -2.11, "tensor": [[-3.22, 0, -1.0], [0, -1.26, 0], [-1.4, 0, -1.85]]}, {"site": "O2", "mean": -2.23, "tensor": [[-2.74, 0, -1.08], [0, -1.15, 0], [-1.42, 0, -2.79]]}, {"site": "O3", "mean": -1.98, "tensor": [[-2.39, 0, 1.03], [0, -0.69, 0], [1.28, 0, -2.86]]}, {"site": "O4", "mean": -1.83, "tensor": [[-2.0, 0, -0.13], [0, -2.04, 0], [-0.14, 0, -1.46]]}, {"site": "O5", "mean": -2.02, "tensor": [[-3.3, 0, 1.52], [0, -0.72, 0], [1.68, 0, -2.05]]}, {"site": "O6", "mean": -2.34, "tensor": [[-1.33, 0.21, 0.54], [0.22, -2.72, 1.41], [0.34, 1.48, -2.97]]}, {"site": "O7", "mean": -2.48, "tensor": [[-1.56, -0.51, -0.1], [-0.39, -3.42, -1.01], [0.12, -1.48, -2.45]]}, {"site": "H", "mean": 0.8, "tensor": [[1.77, 0, -0.52], [0, 0.21, 0], [-0.48, 0, 0.44]]}], "infrared_active_frequencies_cm-1": [-27, 42, 50, 58, 75, 79, 89, 94, 102, 133, 148, 170, 178, 188, 213, 221, 232, 236, 245, 267, 293, 312, 316, 325, 333, 353, 363, 366, 378, 402, 466, 504, 504, 541, 696, 736, 742, 789, 793, 845, 865, 901, 973, 1107, 3071], "permittivity_that_each_adds": null, "other_optical_frequencies_cm-1": [39, 42, 42, 54, 60, 78, 100, 100, 131, 136, 149, 157, 159, 177, 193, 210, 213, 242, 269, 308, 312, 331, 339, 350, 355, 369, 369, 401, 444, 457, 490, 733, 750, 753, 808, 827, 848, 860, 900, 967, 1099, 3083], "highest_polar_longitudinal_frequency_cm-1": 3105}, "ground_state": {"method": "r²SCAN+U", "program": "dft", "energy_above_hull_meV_per_atom": 0, "magnetic_order": "ferromagnetic", "kind_of_order_is_decided_in_this_method": false}, "notes_on_the_results": {"notes": ["The static permittivity is too unsure to count as a result. A vibration at Γ is imaginary, at 27i cm⁻¹, so in r²SCAN+U the crystal would distort, unless zero-point motion or heat holds it. The ions' response holds only at a minimum. Moving the atoms along the vibration at 27i cm⁻¹ would lower the space group to P2_1. From the electrons and the real vibrations alone, the static permittivity would be 19.9 along b, and from 26.8 to 37.1 in the plane of a and c, with a mean of 27.9. That leaves out a polar vibration that came out imaginary or at zero, so a real crystal's value may be far higher for a field along that vibration's dipole.", "The lowest optical vibration's kinetic energy is 60% Pb and 32% O, and the highest one's 93% H.", "By site, the lowest vibration's kinetic energy is 44% Pb2, 16% Pb1 and 14% O2.", "Where the gap without exact exchange is narrow or closed, as it is here, HSE06's electronic permittivity can be far off.", "The structure's symmetry forbids piezoelectricity.", "For comparison, the crystal was relaxed again and calculated wholly in PBEsol, with a U of 3.9 eV on Mn and 2.4 eV on V. Its volume there is 1.4% smaller. Its gap on the k-mesh is then 1.14 eV. That gives a mean electronic permittivity of 5.58 and no firm static one, with the lowest vibration at 27i cm⁻¹. That relaxation, and any run in PBEsol with phonons or Berry phases, count in this record's times, but not in its values.", "The remaining notes are on the crystal's structure and ground state.", "The magnetic order is undecided, since the lowest states are too close to rank with confidence."]}, "run_times": {"this_property": ["r²SCAN+U finite-difference Γ-point phonons with their ground state, 2 runs (30 atoms, spin-polarised): 42 min (60 k-points) and 2.0 h (240 k-points) on 16 vCPUs (Intel Xeon).", "r²SCAN+U single point with Berry-phase polarisation, 56 runs (30 atoms, 150 k-points, spin-polarised): 51 s to 3.2 min each on 16 vCPUs (Intel Xeon), summing to 1.8 h.", "HSE06 single point (30 atoms, 24 k-points, spin-polarised): 7.7 min on 16 vCPUs (Intel Xeon).", "HSE06 DFPT permittivity and Born charges with their ground state (30 atoms, 24 k-points, further k-points of its own for the field's response, spin-polarised): 16 min on 32 vCPUs (Intel Xeon).", "PBEsol+U single point, 2 runs (30 atoms, 24 k-points, spin-polarised): 13 to 24 s each on 4 vCPUs (AMD EPYC).", "PBEsol+U single point (30 atoms, 100 k-points, spin-polarised): 21 s on 16 vCPUs (Intel Xeon).", "PBEsol+U search for the lowest filling of the orbitals (30 atoms, 8 k-points, spin-polarised, light settings): 11 s on 4 vCPUs (AMD EPYC).", "PBEsol+U relaxation (30 atoms, 24 k-points, spin-polarised, 9 steps): 36 s on 16 vCPUs (Intel Xeon).", "PBEsol+U single point with band energies, 3 runs (30 atoms, 100 k-points, spin-polarised): from 24 s (bands at 10 k-points) to 40 s (bands at 84 k-points) on 16 vCPUs, summing to 99 s.", "PBEsol+U DFPT Γ-point phonons, permittivity and Born charges with their ground state (30 atoms, 64 k-points, further k-points of its own for the field's response, spin-polarised): 7.0 min on 16 vCPUs (Intel Xeon).", "PBEsol+U DFPT Γ-point phonons with their ground state (30 atoms, 240 k-points, spin-polarised): 44 min on 16 vCPUs (Intel Xeon).", "Together these used 98 vCPU-hours."]}}